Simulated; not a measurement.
{"formula": "Sc2N", "space_group": "P6_3mc", "property": "electric field gradients and quadrupole couplings", "method": {"name": "r²SCAN", "program": "dft", "known_error": "In our tests on 74 crystals, none a known magnet or with a U, 83 quadrupole couplings lay typically 10% from the measured ones, but small ones can be far off, and in four salts with nearly degenerate d orbitals Fe's Mössbauer splittings were mostly 1.6 to 3 times too large."}, "notes": ["The gradients are for atoms at rest. Vzz is the tensor's principal value of largest size. A coupling is the size of eQVzz/h, for the isotope's tabulated quadrupole moment Q (Stone, IAEA, INDC(NDS)-0833, 2021). A site's number counts its element's sites in the structure's order.", "The gradients are those of the magnetic state, whose order, uneven filling of the orbitals or slight distortion can give a site a gradient or an asymmetry that the structure's symmetry forbids. Where it makes a site's atoms differ, the largest is given. An NQR line leaves out the hyperfine field of that order, which would split it."], "caution": "Some of these results are doubtful; see the notes after them.", "structure": {"cell": {"a": 3.221, "c": 10.721}, "sites": [["Sc", "2a", 0, 0, 0], ["Sc", "2b", "1/3", "2/3", 0.2276], ["N", "2b", "1/3", "2/3", 0.6111]], "relaxed_in": "r²SCAN", "starting_structure": "a calculated one from the Alexandria database"}, "values": {"sites": {"Sc1": {"Vzz_1e21_V_per_m2": -0.35, "asymmetry": 0.0, "Vzz_axis": "along c", "isotope": "45Sc", "quadrupole_coupling_size_MHz": 1.84, "highest_NQR_line_MHz": 0.394}, "Sc2": {"Vzz_1e21_V_per_m2": -0.03}, "N": {"Vzz_1e21_V_per_m2": 0.48, "asymmetry": 0.0, "isotope": "14N", "quadrupole_coupling_size_MHz": 0.238, "highest_NQR_line_MHz": 0.178}}}, "ground_state": {"method": "r²SCAN", "program": "dft", "energy_above_hull_meV_per_atom": 51, "magnetic_order": "antiferromagnetic"}, "notes_on_the_results": {"notes": ["At N, a coarser mesh of k-points may change the gradient by up to a quarter, or by 0.04 × 10²¹ V/m² where it is small.", "At Sc2 the asymmetry comes out as 0.00, with Vzz along c, and 45Sc's coupling and highest NQR line as 0.139 and 0.03 MHz. Only Vzz is given as a value, and it shows only that the gradient is near zero, since in a metal so small a one may be mostly the k-mesh's noise.", "The remaining notes are on the crystal's structure and ground state.", "DFT often gives a metal weak moments that the real one lacks, so this one's may not be real."]}, "run_times": {"this_property": ["r²SCAN single point with electric field gradients, 2 runs (6 atoms, spin-polarised): 50 s (2,400 k-points) and 84 s (5,000 k-points) on 16 vCPUs (AMD EPYC)."]}}